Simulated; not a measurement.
{"formula": "Ac(OH)2Cl", "space_group": "P2_1/m", "property": "spin–orbit splittings at the band edges", "method": {"name": "r²SCAN with spin–orbit coupling", "program": "dft", "known_error": "In our tests on 11 semiconductors with no atom heavier than tellurium, r²SCAN's split-off energies were typically 5% under the measured ones (in Carrier and Wei, arXiv:cond-mat/0403409), while its gaps are usually too narrow, and its spin splittings have had only one test against measurement (Sakano et al., arXiv:1205.3005)."}, "notes": ["The bands, and so the gap, were made self-consistent with spin–orbit coupling, with no atom moved.", "The crystal has an inversion, which with time reversal keeps every level twofold, so no band's spins are split.", "The remaining notes are on the crystal's structure and ground state.", "The gap in r²SCAN is typically 20 to 30% too narrow, by our tests."], "structure": {"cell": {"a": 6.515, "b": 4.158, "c": 7.116, "beta": 114.34}, "sites": [["Ac", "2e", 0.1839, 0.25, 0.3615], ["O", "2e", 0.0797, 0.25, 0.6691], ["O", "2e", 0.6036, 0.25, 0.4207], ["H", "2e", 0.2049, 0.25, 0.803], ["H", "2e", 0.6098, 0.25, 0.2875], ["Cl", "2e", 0.742, 0.25, 0.9415]], "relaxed_in": "r²SCAN", "starting_structure": "a guess, made by putting other elements into another crystal's structure, and relaxing or resizing it with learned potentials"}, "values": {"r²SCAN_gap_without_the_coupling_eV": 5.55, "r²SCAN_gap_with_the_coupling_eV": 5.49, "valence_top_at": "Γ", "conduction_bottom_at": "Γ", "valence_spin_splitting_meV": 0, "valence_spin_splitting_coefficient_α_eV_Å": 0, "conduction_spin_splitting_meV": 0, "conduction_spin_splitting_coefficient_α_eV_Å": 0}, "ground_state": {"method": "r²SCAN", "program": "dft", "energy_above_hull_meV_per_atom": 0, "magnetic_order": "none"}, "notes_on_the_results": {"notes": ["Without the coupling, neither edge is a threefold level that lies clear of the other bands, so no split-off energy is given."]}, "run_times": {"this_property": ["r²SCAN+SOC single point with band energies (12 atoms, 54 k-points, with a search for the band edges over many further k-points): 85 s on 16 vCPUs (AMD EPYC)."]}}